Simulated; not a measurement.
{"formula": "Sr(BrO3)2", "space_group": "Cc", "property": "large polarons", "method": {"name": "r²SCAN, by Fröhlich's model and Feynman's solution of it, from the band masses, the Born charges and the vibrations at Γ", "program": "dft", "known_error": "In our tests on six simple semiconductors and halides, the electrons' coupling lay within 20% of the value that follows from measurements in five (listed by Devreese, arXiv:cond-mat/0004497) and was half of it in CuCl (whose measured phonon we took from memory), and holes, edges of d or f bands and compounds of Pb, Bi or Po weren't tested."}, "notes": ["Spin–orbit coupling is left out. Where an edge is made of the levels of Br, other than s levels, it can change that carrier's mass severalfold, and the other values change with the mass.", "Masses are in electron masses, at the polar phonons' energy from each band edge, and α is the Fröhlich coupling. The model leaves out short-range forces, which can trap a carrier whatever its α.", "Here k is in the reciprocal vectors of the cell that is given.", "The remaining notes are on the crystal's structure and ground state.", "The gap in r²SCAN is typically 20 to 30% too narrow, by our tests."], "caution": "Some of these results are doubtful; see the notes after them.", "values": {"electron_frohlich_coupling": null, "electron_polaron_binding_meV": null, "electron_polaron_mass_m_e": null, "hole_frohlich_coupling": null, "hole_polaron_binding_meV": null, "hole_polaron_mass_m_e": null, "mean_longitudinal_polar_phonon_meV": null}, "structure": {"cell": {"a": 7.591, "b": 11.775, "c": 7.435, "beta": 120.22}, "sites": [["Sr", "4a", 0, 0.1243, 0], ["Br", "4a", 0.0321, 0.4371, 0.9703], ["Br", "4a", 0.0914, 0.1855, 0.5447], ["O", "4a", 0.0297, 0.0815, 0.3709], ["O", "4a", 0.148, 0.1139, 0.7583], ["O", "4a", 0.1669, 0.4684, 0.4272], ["O", "4a", 0.1986, 0.3335, 0.1037], ["O", "4a", 0.3176, 0.2255, 0.5869], ["O", "4a", 0.3896, 0.1243, 0.2404]], "relaxed_in": "r²SCAN", "starting_structure": "a calculated one from the Materials Project"}, "ground_state": {"method": "r²SCAN", "program": "dft", "energy_above_hull_meV_per_atom": 98, "magnetic_order": "none"}, "notes_on_the_results": {"notes": ["A polar vibration is so soft that the coupling depends on small errors in the forces. The lowest polar one lies at 8 cm⁻¹, and its kinetic energy is 38% O, 36% Sr and 26% Br. Adding (2.5 meV)² to the square of each vibration's energy changes the coupling by more than our limit of 8%.", "ε∞ is 2.89 and ε₀ is too large to be sure of, and 1/ε∞ − 1/ε₀, as a mean over directions, is 0.295. The longitudinal polar modes that screen most lie between 2 and 107 meV. One mean stands for them only roughly. Of all this, only ε∞ counts as a value.", "Electrons, at a point near k = (0.49, 0, −0.34): the conductivity mass is 2.5, and α uses ⟨√m⟩² = 2.6. Summed over the polar modes, α is 18.44, and with a mean phonon of 14 meV the length √(ħ/2mω) is 10.2 Å. The polaron is bound by 562 meV, and its mass is 5800. The polaron's binding and mass are unsure, since so strongly coupled a carrier may well trap itself and hop, which a large polaron's model doesn't describe. None of these numbers for the electrons counts as a value, since they rest on that soft vibration, and since in r²SCAN another valley at a point near k = (0, 0.66, 0), or a flat stretch of the band, lies within 0.05 eV of their edge, and the model leaves that out.", "Holes, at a point near k = (0.19, 0, −0.19): the conductivity mass is 4.5, and α uses ⟨√m⟩² = 5.0. Summed over the polar modes, α is 25.01, and with a mean phonon of 15 meV the length √(ħ/2mω) is 7.2 Å. The polaron is bound by 1020 meV, and its mass is 62000. With the band's anisotropy, the coupling is taken to add to the polaron's mass as α = 29.21 would in a round band. By direction and band, the masses run from about 2.7 to 11 or more, so one mass stands for them only roughly. The polaron's binding and mass are unsure, since so strongly coupled a carrier may well trap itself and hop, which a large polaron's model doesn't describe. None of these numbers for the holes counts as a value, since they rest on that soft vibration.", "The lowest vibration at Γ, at 8 cm⁻¹, is too near zero to tell whether the crystal would distort.", "The stiffness against its softest strain is too small, or too uncertain, to tell whether the structure is mechanically stable."]}, "run_times": {"this_property": ["r²SCAN DFPT Γ-point phonons, permittivity and Born charges with their ground state (18 atoms, 36 k-points, further k-points of its own for the field's response): 44 s on 16 vCPUs (AMD EPYC).", "r²SCAN single point with band energies, 2 runs (18 atoms, 36 k-points): 20 s (bands at 196 k-points) and 21 s (bands at 197 k-points) on 16 vCPUs (AMD EPYC).", "r²SCAN single point with band energies, 2 runs (18 atoms, 36 k-points): 11 s (bands at 1 k-point) and 17 s (bands at 15 k-points) on 4 vCPUs (AMD EPYC).", "Together these used 25 vCPU-minutes."]}}